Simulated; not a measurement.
{"formula": "C14H18Cl2N2PdS2", "space_group": "P2_1/c", "property": "Bader charges", "method": {"name": "r²SCAN+rVV10, with Bader's analysis of the density", "program": "our DFT code", "known_error": "In our tests on over 100 crystals, our DFT code's and VASP's mean charges of an element differed by 0.01 e in the median, and by about 0.3 e at most, in perchlorates, where our DFT code's match a calculation with all the electrons."}, "notes": ["Sites are numbered by element in the order of the structure's list, and are given only where an element's atoms differ by 0.05 e or more.", "A Bader charge is not an oxidation state: in a salt it's usually smaller, and in an alloy it also counts how the atoms share the space.", "Our own script averages the atoms' charges, and gives any maximum of the density on a bond between two like atoms of a non-metal or metalloid to those atoms."], "caution": "The crystal's structure or ground state is in some doubt; see the notes after the results.", "values": {"mean_charges_e": {"N": -1.14, "H": 0.15, "Pd": 0.67, "C": 0.0, "S": 0.09, "Cl": -0.59}, "charges_of_unlike_sites_e": {"H1": 0.45, "H2": 0.46, "H3": 0.06, "H4": 0.06, "H5": 0.06, "H6": 0.05, "H7": 0.04, "H8": 0.06, "H9": 0.08, "C1": -0.01, "C2": 0.32, "C3": -0.01, "C4": -0.01, "C5": -0.18, "C6": 0.0, "C7": -0.14}, "mean_basin_volumes_Å3": {"N": 11.5, "H": 5.9, "Pd": 18.3, "C": 10.5, "S": 26.9, "Cl": 30.1}}, "structure": {"cell": {"a": 14.415, "b": 7.845, "c": 7.472, "beta": 101.91}, "sites": [["N", "4e", 0.0818, 0.0757, 0.2478], ["H", "4e", 0.0387, 0.1462, 0.3129], ["H", "4e", 0.0985, 0.5342, 0.8213], ["H", "4e", 0.1006, 0.0863, 0.7513], ["H", "4e", 0.2401, 0.5747, 0.2153], ["H", "4e", 0.2439, 0.5554, 0.6943], ["H", "4e", 0.323, 0.6729, -0.0041], ["H", "4e", 0.3738, 0.7372, 0.2245], ["H", "4e", 0.3863, 0.1055, 0.1568], ["H", "4e", 0.4445, 0.7369, 0.057], ["Pd", "2a", 0, 0, 0], ["C", "4e", 0.1632, 0.1541, 0.7308], ["C", "4e", 0.1643, 0.1689, 0.2284], ["C", "4e", 0.2428, 0.0629, 0.7102], ["C", "4e", 0.2451, 0.0827, 0.2025], ["C", "4e", 0.3239, 0.1482, 0.684], ["C", "4e", 0.3242, 0.1732, 0.1803], ["C", "4e", 0.387, 0.6719, 0.1035], ["S", "4e", 0.4272, 0.0433, 0.6539], ["Cl", "4e", 0.0779, 0.7399, 0.0328]], "relaxed_in": "r²SCAN+rVV10", "starting_structure": "a measured one from the Crystallography Open Database"}, "ground_state": {"method": "r²SCAN+rVV10", "program": "our DFT code", "energy_above_hull_meV_per_atom": 181, "magnetic_order": "none"}, "notes_on_the_results": {"notes": ["The remaining notes are on the crystal's structure and ground state.", "In our tests on crystals of molecules, so narrow a gap in r²SCAN+rVV10 was typically 25 to 40% narrower than HSE06's."]}, "run_times": {"this_property": ["Our DFT code, r²SCAN+rVV10 single point with Bader charges (78 atoms, 48 k-points): 54 s on 16 vCPUs (Intel Xeon)."]}}